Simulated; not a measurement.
{"series": "Al0.83Sc0.17N with n Y on cation sites, in a cell of 48 formula units, stress-free", "what_changes": "the number n", "about": "These values are gathered from the members' own records, and the series may have further members that aren't given here. A pair of members is compared in the methods that have both. The methods disagree on it if two put it in opposite orders, each by more than any stated margin, and it's otherwise too close to tell if one is within that margin. Signs are counted likewise. A percentage is null where the mean size is within the margin. Agreement between methods doesn't show that they're right.", "quantities": [{"quantity": "the rock salt phase's energy over the wurtzite phase's, in meV per formula unit", "methods_and_checks": ["DFT, from structures that the learned potential PET-MAD proposed. Each semilocal functional has its own relaxations, and any other method is a single point on those of r²SCAN+rVV10. Rock salt's cations are always quasi-random. The nearest checks against measurements follow, for r²SCAN+rVV10. The dopant's share past which rock salt is lower than wurtzite, against where it first appears in films: 33% off on 4 values (mark 25%). This missed our marks. It's 49% against 35 to 40% in AlScN, 37% against 58% in ZnMgO, and 19% against 30% in AlCrN."], "members": [{"member": "n = 0 (Al40Sc8N48)", "r²SCAN+rVV10": 206.4, "r²SCAN": 250.1, "PBEsol": 118.4, "LDA": 99.6, "HSE06": 204.3}, {"member": "n = 1 (Al39Sc8YN48)", "r²SCAN+rVV10": 223.1, "r²SCAN": 266.8, "PBEsol": 134.5, "LDA": 117.5, "HSE06": 221.1}, {"member": "n = 2 (Al38Sc8Y2N48)", "r²SCAN+rVV10": 244.7, "r²SCAN": 288.4, "PBEsol": 153.8, "LDA": 138.3, "HSE06": 242.9}, {"member": "n = 4 (Al36Sc8Y4N48)", "r²SCAN+rVV10": 230.1, "r²SCAN": 273.8, "PBEsol": 142.5, "LDA": 127.6, "HSE06": 231.6}, {"member": "n = 6 (Al34Sc8Y6N48)", "r²SCAN+rVV10": 225.4, "r²SCAN": 267.4, "PBEsol": 142.3, "LDA": 127.8, "HSE06": 230.2}, {"member": "n = 8 (Al32Sc8Y8N48)", "r²SCAN+rVV10": 206.6, "r²SCAN": 249.5, "PBEsol": 126.1, "LDA": 111.6, "HSE06": 214.3}], "agreement": {"margin": 2.0, "all methods": {"on_each_member's_sign": {"agree": 6, "disagree": 0}, "on_each_pair's_order": {"agree": 12, "disagree": 0, "too_close_to_tell": 3}}, "r²SCAN against r²SCAN+rVV10": {"on_each_member's_sign": {"agree": 6, "disagree": 0}, "on_each_pair's_order": {"agree": 13, "disagree": 0, "too_close_to_tell": 2}, "mean_difference": 43.3, "mean_absolute_difference_as_percent_of_the_mean_size": 19.4, "mean_absolute_difference_in_changes_between_members_as_percent_of_their_mean_size": 4.1}, "PBEsol against r²SCAN+rVV10": {"on_each_member's_sign": {"agree": 6, "disagree": 0}, "on_each_pair's_order": {"agree": 13, "disagree": 0, "too_close_to_tell": 2}, "mean_difference": -86.4, "mean_absolute_difference_as_percent_of_the_mean_size": 38.8, "mean_absolute_difference_in_changes_between_members_as_percent_of_their_mean_size": 26.1}, "LDA against r²SCAN+rVV10": {"on_each_member's_sign": {"agree": 6, "disagree": 0}, "on_each_pair's_order": {"agree": 13, "disagree": 0, "too_close_to_tell": 2}, "mean_difference": -102.0, "mean_absolute_difference_as_percent_of_the_mean_size": 45.9, "mean_absolute_difference_in_changes_between_members_as_percent_of_their_mean_size": 33.5}, "HSE06 against r²SCAN+rVV10": {"on_each_member's_sign": {"agree": 6, "disagree": 0}, "on_each_pair's_order": {"agree": 13, "disagree": 0, "too_close_to_tell": 2}, "mean_difference": 1.35, "mean_absolute_difference_as_percent_of_the_mean_size": 1.5, "mean_absolute_difference_in_changes_between_members_as_percent_of_their_mean_size": 27.5}}}, {"quantity": "the wurtzite phase's gap, in eV", "methods_and_checks": ["DFT, from structures that the learned potential PET-MAD proposed. Each semilocal functional has its own relaxations, and any other method is a single point on those of r²SCAN+rVV10. The gap counts a defect's level. The nearest checks against measurements follow. The HSE06 gap, against AlScN, AlBN, AlYN and ZnMgO films: 12% off on 13 values (mark 10%); the changes are 39% off; 7 of 8 go the right way. This missed our marks."], "members": [{"member": "n = 0 (Al40Sc8N48)", "r²SCAN+rVV10": 4.26, "r²SCAN": 4.28, "PBEsol": 3.74, "LDA": 3.73, "HSE06": 5.16}, {"member": "n = 1 (Al39Sc8YN48)", "r²SCAN+rVV10": 4.21, "r²SCAN": 4.23, "PBEsol": 3.7, "LDA": 3.71, "HSE06": 5.06}, {"member": "n = 2 (Al38Sc8Y2N48)", "r²SCAN+rVV10": 4.08, "r²SCAN": 4.1, "PBEsol": 3.6, "LDA": 3.59, "HSE06": 4.95}, {"member": "n = 4 (Al36Sc8Y4N48)", "r²SCAN+rVV10": 3.84, "r²SCAN": 3.87, "PBEsol": 3.36, "LDA": 3.35, "HSE06": 4.69}, {"member": "n = 6 (Al34Sc8Y6N48)", "r²SCAN+rVV10": 3.68, "r²SCAN": 3.7, "PBEsol": 3.17, "LDA": 3.23, "HSE06": 4.47}, {"member": "n = 8 (Al32Sc8Y8N48)", "r²SCAN+rVV10": 3.46, "r²SCAN": 3.49, "PBEsol": 2.98, "LDA": 3.01, "HSE06": 4.25}], "agreement": {"margin": 0.03, "all methods": {"on_each_member's_sign": {"agree": 6, "disagree": 0}, "on_each_pair's_order": {"agree": 14, "disagree": 0, "too_close_to_tell": 1}}, "r²SCAN against r²SCAN+rVV10": {"on_each_member's_sign": {"agree": 6, "disagree": 0}, "on_each_pair's_order": {"agree": 15, "disagree": 0}, "mean_difference": 0.0233, "mean_absolute_difference_as_percent_of_the_mean_size": 0.6, "mean_absolute_difference_in_changes_between_members_as_percent_of_their_mean_size": 1.4}, "PBEsol against r²SCAN+rVV10": {"on_each_member's_sign": {"agree": 6, "disagree": 0}, "on_each_pair's_order": {"agree": 15, "disagree": 0}, "mean_difference": -0.497, "mean_absolute_difference_as_percent_of_the_mean_size": 12.7, "mean_absolute_difference_in_changes_between_members_as_percent_of_their_mean_size": 5.5}, "LDA against r²SCAN+rVV10": {"on_each_member's_sign": {"agree": 6, "disagree": 0}, "on_each_pair's_order": {"agree": 14, "disagree": 0, "too_close_to_tell": 1}, "mean_difference": -0.485, "mean_absolute_difference_as_percent_of_the_mean_size": 12.4, "mean_absolute_difference_in_changes_between_members_as_percent_of_their_mean_size": 9.4}, "HSE06 against r²SCAN+rVV10": {"on_each_member's_sign": {"agree": 6, "disagree": 0}, "on_each_pair's_order": {"agree": 15, "disagree": 0}, "mean_difference": 0.842, "mean_absolute_difference_as_percent_of_the_mean_size": 21.5, "mean_absolute_difference_in_changes_between_members_as_percent_of_their_mean_size": 13.6}}}, {"quantity": "the barrier to uniform reversal by the layered hexagonal structure, in meV per formula unit", "methods_and_checks": ["DFT, from structures that the learned potential PET-MAD proposed. Each semilocal functional has its own relaxations, and any other method is a single point on those of r²SCAN+rVV10. A barrier is its top over the starting state, so it leaves out the larger climb from any lower structure on the way. Barriers have no measured values. The nearest checks against measurements follow, for r²SCAN+rVV10. The steepest slope of a uniform reversal's energy against its polarisation, in stress-free cells, against alloy films' coercive fields: 4.0 times as large on 9 values (mark 50%). This missed our marks. In clamped AlScN it's 6 times. Films switch by nuclei and moving walls. That slope's relative changes, against those of coercive fields: the changes are 39% off; 12 of 14 go the right way. This met our marks."], "members": [{"member": "n = 0 (Al40Sc8N48)", "r²SCAN+rVV10": 149.4, "r²SCAN": 158.7, "PBEsol": 116.0, "LDA": 111.7, "HSE06": 146.9}, {"member": "n = 1 (Al39Sc8YN48)", "r²SCAN+rVV10": 151.8, "r²SCAN": 161.1, "PBEsol": 116.9, "LDA": 112.7, "HSE06": 148.6}, {"member": "n = 2 (Al38Sc8Y2N48)", "r²SCAN+rVV10": 161.0, "r²SCAN": 170.9, "PBEsol": 122.1, "LDA": 118.1, "HSE06": 156.4}, {"member": "n = 4 (Al36Sc8Y4N48)", "r²SCAN+rVV10": 153.4, "r²SCAN": 163.1, "PBEsol": 114.7, "LDA": 110.9, "HSE06": 149.2}, {"member": "n = 6 (Al34Sc8Y6N48)", "r²SCAN+rVV10": 143.2, "r²SCAN": 152.6, "PBEsol": 104.7, "LDA": 101.1, "HSE06": 139.0}, {"member": "n = 8 (Al32Sc8Y8N48)", "r²SCAN+rVV10": 149.7, "r²SCAN": 158.6, "PBEsol": 109.5, "LDA": 106.4, "HSE06": 143.9}], "agreement": {"margin": 2.0, "all methods": {"on_each_member's_sign": {"agree": 6, "disagree": 0}, "on_each_pair's_order": {"agree": 11, "disagree": 0, "too_close_to_tell": 4}}, "r²SCAN against r²SCAN+rVV10": {"on_each_member's_sign": {"agree": 6, "disagree": 0}, "on_each_pair's_order": {"agree": 13, "disagree": 0, "too_close_to_tell": 2}, "mean_difference": 9.42, "mean_absolute_difference_as_percent_of_the_mean_size": 6.2, "mean_absolute_difference_in_changes_between_members_as_percent_of_their_mean_size": 6.1}, "PBEsol against r²SCAN+rVV10": {"on_each_member's_sign": {"agree": 6, "disagree": 0}, "on_each_pair's_order": {"agree": 11, "disagree": 0, "too_close_to_tell": 4}, "mean_difference": -37.4, "mean_absolute_difference_as_percent_of_the_mean_size": 24.7, "mean_absolute_difference_in_changes_between_members_as_percent_of_their_mean_size": 44.8}, "LDA against r²SCAN+rVV10": {"on_each_member's_sign": {"agree": 6, "disagree": 0}, "on_each_pair's_order": {"agree": 11, "disagree": 0, "too_close_to_tell": 4}, "mean_difference": -41.3, "mean_absolute_difference_as_percent_of_the_mean_size": 27.3, "mean_absolute_difference_in_changes_between_members_as_percent_of_their_mean_size": 38.6}, "HSE06 against r²SCAN+rVV10": {"on_each_member's_sign": {"agree": 6, "disagree": 0}, "on_each_pair's_order": {"agree": 12, "disagree": 0, "too_close_to_tell": 3}, "mean_difference": -4.08, "mean_absolute_difference_as_percent_of_the_mean_size": 2.7, "mean_absolute_difference_in_changes_between_members_as_percent_of_their_mean_size": 20.1}}}, {"quantity": "the barrier on the lowest free path found, in meV per formula unit", "methods_and_checks": ["DFT, from structures that the learned potential PET-MAD proposed. Each semilocal functional has its own relaxations, and any other method is a single point on those of r²SCAN+rVV10. A barrier is its top over the starting state, so it leaves out the larger climb from any lower structure on the way. On a free path the rows of atoms needn't reverse in step, so its barrier depends on the cell's size. The main method is r²SCAN+rVV10. The other methods have only the saddle that is highest in the main one. Barriers have no measured values. The nearest checks against measurements follow, for r²SCAN+rVV10. The steepest slope of a uniform reversal's energy against its polarisation, in stress-free cells, against alloy films' coercive fields: 4.0 times as large on 9 values (mark 50%). This missed our marks. In clamped AlScN it's 6 times. Films switch by nuclei and moving walls. That slope's relative changes, against those of coercive fields: the changes are 39% off; 12 of 14 go the right way. This met our marks."], "members": [{"member": "n = 0 (Al40Sc8N48)", "r²SCAN+rVV10": 76.8, "r²SCAN": 74.0, "PBEsol": 73.8, "LDA": 76.4, "HSE06": 73.7}, {"member": "n = 1 (Al39Sc8YN48)", "r²SCAN+rVV10": 76.8, "r²SCAN": 73.9, "PBEsol": 73.0, "LDA": 75.8, "HSE06": 73.3}, {"member": "n = 2 (Al38Sc8Y2N48)", "r²SCAN+rVV10": 73.7, "r²SCAN": 70.5, "PBEsol": 71.5, "LDA": 74.4, "HSE06": 69.9}, {"member": "n = 4 (Al36Sc8Y4N48)", "r²SCAN+rVV10": 62.6, "r²SCAN": 59.5, "PBEsol": 61.4, "LDA": 64.2, "HSE06": 58.7}, {"member": "n = 6 (Al34Sc8Y6N48)", "r²SCAN+rVV10": 44.5, "r²SCAN": 42.6, "PBEsol": 42.2, "LDA": 43.8, "HSE06": 41.8}, {"member": "n = 8 (Al32Sc8Y8N48)", "r²SCAN+rVV10": 46.3, "r²SCAN": 42.3, "PBEsol": 46.0, "LDA": 49.1, "HSE06": 40.6}], "agreement": {"margin": 2.0, "all methods": {"on_each_member's_sign": {"agree": 6, "disagree": 0}, "on_each_pair's_order": {"agree": 11, "disagree": 0, "too_close_to_tell": 4}}, "r²SCAN against r²SCAN+rVV10": {"on_each_member's_sign": {"agree": 6, "disagree": 0}, "on_each_pair's_order": {"agree": 13, "disagree": 0, "too_close_to_tell": 2}, "mean_difference": -2.98, "mean_absolute_difference_as_percent_of_the_mean_size": 4.7, "mean_absolute_difference_in_changes_between_members_as_percent_of_their_mean_size": 4.5}, "PBEsol against r²SCAN+rVV10": {"on_each_member's_sign": {"agree": 6, "disagree": 0}, "on_each_pair's_order": {"agree": 12, "disagree": 0, "too_close_to_tell": 3}, "mean_difference": -2.13, "mean_absolute_difference_as_percent_of_the_mean_size": 3.4, "mean_absolute_difference_in_changes_between_members_as_percent_of_their_mean_size": 8.7}, "LDA against r²SCAN+rVV10": {"on_each_member's_sign": {"agree": 6, "disagree": 0}, "on_each_pair's_order": {"agree": 11, "disagree": 0, "too_close_to_tell": 4}, "mean_difference": 0.5, "mean_absolute_difference_as_percent_of_the_mean_size": 1.9, "mean_absolute_difference_in_changes_between_members_as_percent_of_their_mean_size": 10.2}, "HSE06 against r²SCAN+rVV10": {"on_each_member's_sign": {"agree": 6, "disagree": 0}, "on_each_pair's_order": {"agree": 13, "disagree": 0, "too_close_to_tell": 2}, "mean_difference": -3.78, "mean_absolute_difference_as_percent_of_the_mean_size": 6.0, "mean_absolute_difference_in_changes_between_members_as_percent_of_their_mean_size": 6.7}}}, {"quantity": "the polarisation that reverses by the layered hexagonal structure, in μC/cm²", "methods_and_checks": ["DFT, from structures that the learned potential PET-MAD proposed. Each semilocal functional has its own relaxations, and any other method is a single point on those of r²SCAN+rVV10. The nearest checks against measurements follow, for r²SCAN+rVV10. The polarisation, against the remanent one of AlScN, AlBN, AlYN, AlGdN, GaScN and ZnMgO films: 7% off on 15 values (mark 10%); the changes are 37% off; 6 of 6 go the right way. This met our marks."], "members": [{"member": "n = 0 (Al40Sc8N48)", "r²SCAN+rVV10": 123.4, "r²SCAN": 123.5, "PBEsol": 122.3, "LDA": 123.8}, {"member": "n = 1 (Al39Sc8YN48)", "r²SCAN+rVV10": 122.7, "r²SCAN": 122.7, "PBEsol": 121.4, "LDA": 123.0}, {"member": "n = 2 (Al38Sc8Y2N48)", "r²SCAN+rVV10": 120.5, "r²SCAN": 120.6, "PBEsol": 119.2, "LDA": 120.7}, {"member": "n = 4 (Al36Sc8Y4N48)", "r²SCAN+rVV10": 114.9, "r²SCAN": 115.1, "PBEsol": 113.5, "LDA": 114.7}, {"member": "n = 6 (Al34Sc8Y6N48)", "r²SCAN+rVV10": 110.5, "r²SCAN": 110.9, "PBEsol": 109.1, "LDA": 110.1}, {"member": "n = 8 (Al32Sc8Y8N48)", "r²SCAN+rVV10": 107.6, "r²SCAN": 107.9, "PBEsol": 106.1, "LDA": 107.1}], "agreement": {"margin": 0.3, "all methods": {"on_each_member's_sign": {"agree": 6, "disagree": 0}, "on_each_pair's_order": {"agree": 15, "disagree": 0}}, "r²SCAN against r²SCAN+rVV10": {"on_each_member's_sign": {"agree": 6, "disagree": 0}, "on_each_pair's_order": {"agree": 15, "disagree": 0}, "mean_difference": 0.183, "mean_absolute_difference_as_percent_of_the_mean_size": 0.2, "mean_absolute_difference_in_changes_between_members_as_percent_of_their_mean_size": 2.2}, "PBEsol against r²SCAN+rVV10": {"on_each_member's_sign": {"agree": 6, "disagree": 0}, "on_each_pair's_order": {"agree": 15, "disagree": 0}, "mean_difference": -1.33, "mean_absolute_difference_as_percent_of_the_mean_size": 1.1, "mean_absolute_difference_in_changes_between_members_as_percent_of_their_mean_size": 2.0}, "LDA against r²SCAN+rVV10": {"on_each_member's_sign": {"agree": 6, "disagree": 0}, "on_each_pair's_order": {"agree": 15, "disagree": 0}, "mean_difference": -0.0333, "mean_absolute_difference_as_percent_of_the_mean_size": 0.3, "mean_absolute_difference_in_changes_between_members_as_percent_of_their_mean_size": 5.8}}}]}